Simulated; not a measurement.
{"formula": "Ca2LaBiO6", "space_group": "R-3", "property": "elastic stiffness", "method": {"name": "r²SCAN, from the stresses under strains of about 1% with the atoms relaxed, at 0 K", "program": "dft", "known_error": "In our tests of r²SCAN on semiconductors and insulators without moments, the bulk modulus was typically 6% from the measured one (167 crystals), and the shear modulus 4%, mostly too high (57)."}, "notes": ["The constants are the independent ones, in Voigt's notation, with x along a and y in the plane of a and b.", "The first three moduli are a polycrystal's, as Hill's means of Reuss's and Voigt's bounds, and they give the sound speeds and the Debye temperature. The hydrostatic bulk modulus is a single crystal's, in the limit of zero pressure. The minimum conductivity is Cahill's estimate of what vibrations alone would carry in the same solid fully disordered, at high temperature, and isn't the crystal's.", "An elastically stable crystal can still have unstable vibrations.", "The values leave out spin–orbit coupling.", "The remaining notes are on the crystal's structure and ground state.", "The gap in r²SCAN is typically 20 to 30% too narrow, by our tests."], "values": {"bulk_modulus_GPa": 114, "shear_modulus_GPa": 57.3, "young_modulus_GPa": 147, "poisson_ratio": 0.28, "elastically_stable": true, "elastic_constants_GPa": {"C11": 214, "C12": 96.2, "C13": 66.1, "C33": 160, "C44": 56.2, "C14": -5.8, "C15": -8.1}, "density_g_per_cm3": 5.65, "hydrostatic_bulk_modulus_GPa": 112, "bulk_modulus_bounds_GPa": [112, 116], "shear_modulus_bounds_GPa": [56.4, 58.3], "universal_anisotropy_index": 0.21, "bulk_over_shear_modulus": 1.99, "young_moduli_along_x_y_z_GPa": [158, 158, 131], "linear_compressibilities_along_x_y_z_per_TPa": [2.29, 2.29, 4.37], "longitudinal_sound_speed_km_per_s": 5.8, "transverse_sound_speed_km_per_s": 3.18, "mean_sound_speed_km_per_s": 3.55, "debye_temperature_K": 425, "minimum_lattice_thermal_conductivity_W_per_m_K": 1.1}, "structure": {"cell": {"a": 6.012, "c": 14.76}, "sites": [["Ca", "6c", 0, 0, 0.2837], ["La", "3a", 0, 0, 0], ["Bi", "3b", 0, 0, 0.5], ["O", "18f", 0.0223, 0.2892, 0.5874]], "relaxed_in": "r²SCAN", "starting_structure": "a calculated one from the Alexandria database"}, "ground_state": {"method": "r²SCAN", "program": "dft", "energy_above_hull_meV_per_atom": 71, "magnetic_order": "none"}, "notes_on_the_results": {"notes": ["The remaining notes are on the crystal's structure and ground state.", "The crystal lies 71 meV per atom above another structure of this formula, one from our own calculations in space group P2_1."]}, "run_times": {"this_property": ["r²SCAN relaxation in a fixed cell for the elastic constants, 4 runs (10 atoms, 5×5×5 k-mesh, 4 steps): 11 to 14 s each on 16 vCPUs (AMD EPYC), summing to 49 s.", "r²SCAN relaxation in a fixed cell for the elastic constants (10 atoms, 5×5×5 k-mesh, 2 steps): 11 s on 4 vCPUs (AMD EPYC).", "Together these used 14 vCPU-minutes."]}}